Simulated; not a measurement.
{"subject": "Diffusion of one W adatom on Al(111) with Cu in a quarter of its top layer", "series": ["Adatoms on Al(111) with Cu in a quarter of its top layer, in which the adatom changes", "W adatoms on Al(111), with a solute in a quarter of its top layer, in which the solute changes"], "substrate": "The cell has Al₆₀Cu₄ and one adatom, in 11.28 × 11.28 Å at 60°, and is 22.4 Å high. It was cut from the fcc crystal (a = 3.990 Å in r²SCAN+rVV10), with close-packed rows along x, and its lowest 32 atoms are held. The added element's arrangement is a chosen model, p(2×2), and wasn't compared with others, such as mixed, clustered or misfitted ones. The clean slab was relaxed in each semilocal method, also from one random shake, which found nothing lower by over 0.02 eV. No other reconstruction was tried, whatever the real face does.", "method": {"r²SCAN+rVV10": "Plane-wave PAW in the DFT code, with a cutoff of 450 eV (the middle of a smooth one), 3 × 3 k-points centred on Γ, Gaussian smearing of 0.15 eV extrapolated to zero, and a dipole correction. Spin is collinear, with a free moment. Each site and saddle is converged to 0.03 eV/Å on DFT's own forces, and each saddle's DFT curvature along its path is negative or nearly zero, unless a doubt says otherwise. Forces had an SCF tolerance of 1e-6 eV an atom, which is looser than the default. Each energy had the default, and the program's search for lower electronic states.", "PBEsol": "Converged in the same way at its own lattice constant (+0.6%), with a cutoff of 420 eV. r²SCAN+rVV10's points didn't give its barriers, so it had a search of its own, from those paths.", "RPBE": "Converged in the same way at its own lattice constant (+1.9%), with a cutoff of 420 eV. Its points began at r²SCAN+rVV10's, and it had no search of its own for other sites or paths.", "search": "The learned potential PET-MAD-S v1.6.0, corrected to this case's 40 r²SCAN+rVV10 points, proposed the structures. From 9 unlike places it found 2 sites and traced 1 path between sites, and 5 exchanges with one surface atom, of which DFT followed the lowest if it came within about 0.6 eV of the hops. Every energy here is DFT's, but which sites a saddle joins, and the stability of each point in other directions, rest on that corrected potential.", "left_out": "The energies have no zero-point or thermal part, and no spin–orbit coupling. The cell is neutral, and the surface has no defects but those named."}, "known_errors": ["No measurement on a strained, capped, alloyed or partly covered metal was compared. Against 87 measured barriers on flat faces, mostly of metals, r²SCAN+rVV10's median error is 26% (0.08 eV), more often too high than too low, which misses our mark of 20%. Between cases that share an adatom or a substrate and differ by over 0.1 eV, it has the right order in 169 of 186 pairs, with a mean error of 47% of the mean difference. The measurements have errors too, and those of different laboratories sometimes differ severalfold. On the 67 that all three have, the median errors are 25% in r²SCAN+rVV10, 26% in PBEsol and 19% in RPBE.", "Against 26 measured adsorption energies of metal atoms, nearly all on metals, r²SCAN+rVV10's median error is 26% (0.53 eV; always guessing the measured median gives 15%), and it binds too strongly in 21. That misses our mark of 10%.", "A harder search from other starts, begun on another potential, was made for 24 random cases of this sort. It changed none of 31 barriers by over 0.03 eV, and 2 more had a value in only one of the searches. Rearranged structures are only met by chance, and it met one over 0.1 eV below the usual search's lowest in 1 of those cases. In one its lowest site was 1.6 eV (20%) higher.", "In 15 random cases on flat metals, two more layers with a finer k-mesh and more vacuum changed barriers by a mean of 0.01 eV (2% of their mean size) and at most 0.03 eV, and adsorption energies by a mean of 0.04 eV (1% or less of their mean size) and at most 0.14 eV. In 1 case the larger cell gave no barrier. In one more the two cells' lowest sites were unlike structures, 2.8 eV apart.", "In 11 random cases on flat metals, a wider cell changed barriers by a mean of 0.01 eV (3% of their mean size) and at most 0.07 eV, and adsorption energies by a mean of 0.04 eV (1% of their mean size) and at most 0.11 eV. In one more the two cells' lowest sites were unlike structures, 1.1 eV apart."], "meanings": "An adsorption energy is from the clean slab and the free atom, and is negative where the atom binds. A barrier for hopping is the highest saddle on the lowest route that was found from the adatom's lowest site to a copy of it, less that site's energy. A structure counts as rearranged, and not as a site, if an atom of the slab has left its place, or if the adatom lies over 2 Å below where it would touch the slab from above (by covalent radii). In an exchange the adatom takes a surface atom's place, and that atom becomes the adatom. Its barrier also counts from the lowest site.", "doubts": ["Some of these results are doubtful; see the notes after them."], "energies_eV": {"barrier for exchange with a surface atom": {"r²SCAN+rVV10": 0.252, "PBEsol": 0.072, "RPBE": 0.201}, "adsorption energy": {"r²SCAN+rVV10": -3.423, "PBEsol": -4.035, "RPBE": -3.237}, "energy after an exchange, from the adatom's lowest site": {"r²SCAN+rVV10": -3.277}, "adsorption energy in the rearranged structure": {"r²SCAN+rVV10": -7.392}}, "not_found": ["The barrier for hopping in the easiest direction isn't given in r²SCAN+rVV10 and RPBE, as r²SCAN+rVV10's lowest route runs below the site from which it starts, by 1.17 eV on the corrected potential, so the atom may be trapped on the way. That route's top lies 0.25 and 0.20 eV above the site.", "The barrier for hopping in the easiest direction isn't given in PBEsol, as PBEsol's lowest route runs below the site from which it starts, by 1.50 eV on the corrected potential, so the atom may be trapped on the way. That route's top lies 0.09 eV above the site."], "agreement_between_methods": ["The adsorption energy spans 0.798 eV among these 3 methods, or 22% of their mean size.", "They agree on the sign of each energy that more than one of them gives."], "routes_in_r²SCAN+rVV10": {"barrier for exchange with a surface atom": "On the corrected potential the Cu atom that is pushed out ends 5.6 Å from where the adatom was."}, "sites_and_saddles_in_r²SCAN+rVV10": {"lowest site": {"place": "an hcp hollow (above an atom of the second layer)", "nearest_neighbours_A": "3 Al at 2.53", "height_over_the_clean_slab's_outermost_atom_A": 1.94, "most_displaced_atom_of_the_slab": "Cu, by 0.16 Å", "adatom's_Hirshfeld_moment_muB": 2.89, "cell's_moment_muB": 3.17, "change_in_the_work_function_eV": -0.29, "atoms_around_the_adatom_A": "W 0.00 0.00 0.00; Al 0.00 -1.73 -1.84; Al 1.50 0.86 -1.85; Al -1.50 0.87 -1.85; Cu 0.00 3.42 -2.21; Cu -2.96 -1.71 -2.21; Cu 2.96 -1.71 -2.21; Al 0.00 0.00 -4.17"}, "saddle of the hop, whose barrier isn't given": {"energy_over_the_lowest_site_eV": 0.252, "place": "0.2 Å from a bridge", "nearest_neighbours_A": "1 Al at 2.45, 1 Al at 2.46, 1 Al at 2.70, 1 Cu at 2.84", "height_over_the_clean_slab's_outermost_atom_A": 1.62, "most_displaced_atom_of_the_slab": "Al, by 0.46 Å", "adatom's_Hirshfeld_moment_muB": 2.5, "cell's_moment_muB": 2.76, "change_in_the_work_function_eV": -0.16, "adatom's_rough_share_of_the_motion_along_the_path": 0.52, "atoms_around_the_adatom_A": "W 0.00 0.00 0.00; Al 0.48 1.71 -1.69; Al -1.08 -1.45 -1.67; Al -2.17 1.05 -1.22; Cu 1.88 -1.22 -1.74; Al 3.30 1.21 -1.58; Al -0.88 0.43 -3.85; Al 0.55 -3.72 -1.63"}, "end of the exchange": {"energy_over_the_lowest_site_eV": -3.277, "nearest_neighbours_A": "1 Al at 2.63, 2 Al at 2.64, 2 Al at 2.77, 2 Al at 2.79, 2 Al at 2.80", "height_over_the_clean_slab's_outermost_atom_A": -0.19, "most_displaced_atom_of_the_slab": "Cu, by 3.80 Å, with its neighbours 3 Al at 2.38 Å", "place": "in the place of the atom that it pushed out", "adatom's_Hirshfeld_moment_muB": 0.0, "change_in_the_work_function_eV": -0.07, "atoms_around_the_adatom_A": "W 0.00 0.00 0.00; Al 0.00 1.60 -2.09; Al -1.40 -0.83 -2.08; Al 1.40 -0.83 -2.08; Al -1.39 2.38 0.21; Al 1.39 2.38 0.21; Al 2.78 0.02 0.20; Al -2.78 0.02 0.20; Al -1.44 -2.38 0.25; Al 1.45 -2.38 0.25; Cu 0.00 -3.24 1.93; Al 0.00 -3.29 -2.05; Al 2.84 1.63 -2.15; Al -2.84 1.63 -2.15"}, "other site 1": {"energy_over_the_lowest_site_eV": 0.073, "place": "an fcc hollow (above no atom of the second layer)", "nearest_neighbours_A": "3 Al at 2.54", "height_over_the_clean_slab's_outermost_atom_A": 1.96, "most_displaced_atom_of_the_slab": "Cu, by 0.13 Å", "adatom's_Hirshfeld_moment_muB": 2.92, "cell's_moment_muB": 3.02, "change_in_the_work_function_eV": -0.3, "atoms_around_the_adatom_A": "W 0.00 0.00 0.00; Al -1.48 -0.86 -1.87; Al 0.00 1.71 -1.87; Al 1.48 -0.86 -1.87; Cu 0.00 -3.39 -2.24; Cu 2.93 1.69 -2.24; Cu -2.93 1.69 -2.24"}, "rearranged structure": {"energy_over_the_lowest_site_eV": -3.969, "nearest_neighbours_A": "2 Al at 2.59, 1 Al at 2.62, 1 Cu at 2.65, 1 Al at 2.66, 1 Al at 2.70, 2 Al at 2.71, 1 Al at 2.74", "height_over_the_clean_slab's_outermost_atom_A": -0.26, "most_displaced_atom_of_the_slab": "Cu, by 2.56 Å, with its neighbours 1 Al at 2.45, 1 Al at 2.47, 1 Al at 2.55, 1 Al at 2.56, 1 Al at 2.61, 1 Al at 2.64, 1 Al at 2.65, 1 W at 2.65 Å", "adatom's_Hirshfeld_moment_muB": 0.0, "change_in_the_work_function_eV": 0.08, "atoms_around_the_adatom_A": "W 0.00 0.00 0.00; Al -1.35 -0.82 -2.06; Al -2.56 0.10 0.41; Al 0.10 1.63 -2.05; Cu 2.65 0.04 0.08; Al 1.50 -0.83 -2.04; Al 1.43 -2.26 0.35; Al 1.52 2.21 0.34; Al -1.17 2.43 0.32; Al -1.37 -2.35 0.31; Al -2.73 1.67 -2.03; Al 0.07 -3.27 -2.03; Al 2.97 1.56 -2.05"}}, "in_the_other_searches": {"PBEsol": {"lowest site": {"place": "an hcp hollow (above an atom of the second layer)", "nearest_neighbours_A": "3 Al at 2.48", "size_of_the_adatom's_moment_muB": 2.02}, "saddle of the easiest hop": {"place": "0.4 Å from a bridge", "nearest_neighbours_A": "2 Al at 2.46, 1 Al at 2.54", "size_of_the_adatom's_moment_muB": 1.9}}}, "clean_surface": {"work_function_eV": {"r²SCAN+rVV10": 4.12, "PBEsol": 4.08, "RPBE": 3.94}, "top_layer's_d_band_centre_from_the_Fermi_level_eV": {"r²SCAN+rVV10": {"Cu": -3.31}}}, "free_atom": {"moment_muB": {"r²SCAN+rVV10": 6.0, "PBEsol": 6.0, "RPBE": 6.0}, "note": "Each is that method's lowest state, while the real atom has 4 unpaired electrons (by ASE's table)."}, "notes_on_the_results": {"doubts": ["PBEsol converged on a lower minimum than the one given, which the search's last paths don't include, so it may have missed a lower site.", "The search met a structure in which the atom has gone beneath the surface, or displaced or reacted with its atoms, and which is 3.97 eV lower in r²SCAN+rVV10 and 4.08 eV lower in PBEsol. So any barriers are those of a metastable adatom, and the barrier to that structure, which wasn't calculated, may be lower.", "In PBEsol a path between sites that is lower than the hop leads down into a rearranged structure, on the corrected potential. It wasn't counted as a hop, so the atom may well sink or react before it hops, and no rates are given.", "The separate search in PBEsol gave a lower barrier for exchange with a surface atom. Its saddle isn't quite r²SCAN+rVV10's, so the difference may be a missed path's, and not the functional's."]}, "run_times": ["r²SCAN+rVV10 relaxation of a bulk metal in the DFT code (1 atoms): 7 s on 8 vCPUs (AMD EPYC).", "r²SCAN+rVV10 relaxation of a clean slab (64 atoms): 128 s on 16 vCPUs (AMD EPYC).", "search for sites and paths on the learned potential PET-MAD-S v1.6.0 (65 atoms): 1,258 s on 8 vCPUs (Intel Xeon).", "r²SCAN+rVV10 single points that steer the search in the DFT code, 12 runs (65 atoms): 10 to 18 s each on one H100.", "search for sites and paths on the learned potential PET-MAD-S v1.6.0, corrected to the DFT points so far (65 atoms): 971 s on 16 vCPUs (AMD EPYC).", "search for sites and paths on the learned potential PET-MAD-S v1.6.0, corrected to the DFT points so far, 9 runs (65 atoms): 493 to 1,445 s each on 8 vCPUs (AMD EPYC, Intel Xeon).", "r²SCAN+rVV10 points that settle a minimum, and its search for lower states, in the DFT code, 5 runs (65 atoms): 27 to 48 s each on one H100.", "r²SCAN+rVV10 points that settle a saddle, and its search for lower states, in the DFT code, 2 runs (65 atoms): 29 to 53 s each on one H100.", "r²SCAN+rVV10 single point of a clean slab, with the search for lower states, in the DFT code (64 atoms): 20 s on one H100.", "r²SCAN+rVV10 states of a free atom in the DFT code (1 atoms): 31 s on 8 vCPUs (AMD EPYC).", "r²SCAN+rVV10 single points for the adatom's vibrations in the DFT code, 2 runs (65 atoms): 29 to 30 s each on one H100.", "PBEsol relaxation of a bulk metal in the DFT code (1 atoms): 5 s on 8 vCPUs (AMD EPYC).", "PBEsol relaxation of a clean slab, 2 runs (64 atoms): 9 to 14 s each on one H100.", "PBEsol single point of a clean slab, with the search for lower states, in the DFT code (64 atoms): 14 s on one H100.", "PBEsol states of a free atom in the DFT code (1 atoms): 13 s on 8 vCPUs (AMD EPYC).", "PBEsol points that settle a minimum, and its search for lower states, in the DFT code, 8 runs (65 atoms): 28 to 85 s each on one H100.", "PBEsol points that settle a saddle, and its search for lower states, in the DFT code, 3 runs (65 atoms): 37 to 60 s each on one H100.", "PBEsol single points that steer the search in the DFT code, 7 runs (65 atoms): 10 to 16 s each on one H100.", "RPBE relaxation of a bulk metal in the DFT code (1 atoms): 6 s on 8 vCPUs (AMD EPYC).", "RPBE relaxation of a clean slab, 2 runs (64 atoms): 8 to 20 s each on one H100.", "RPBE single point of a clean slab, with the search for lower states, in the DFT code (64 atoms): 14 s on one H100.", "RPBE states of a free atom in the DFT code (1 atoms): 13 s on 8 vCPUs (AMD EPYC).", "RPBE points that settle a minimum, and its search for lower states, in the DFT code, 2 runs (65 atoms): 34 to 41 s each on one H100.", "RPBE points that settle a saddle, and its search for lower states, in the DFT code, 2 runs (65 atoms): 42 to 78 s each on one H100."]}